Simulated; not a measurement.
{"formula": "CuF", "space_group": "F-43m", "property": "relaxed structure and ground state", "method": {"name": "BLYP", "program": "dft", "in_general": "The crystal is relaxed with density functional theory in a plane-wave PAW code, using BLYP, a GGA functional, with spin. DFT starts from a learned potential's guess (PET-MAD or PET-OMat) where that lies near the starting structure, and from the starting structure too where the guess goes far. A few collinear magnetic orders are tried wherever a moment survives, and the relaxation keeps the starting symmetry unless such an order lowers it. All this is at 0 K, for perfectly ordered crystals, without zero-point energy, spin–orbit coupling, a Hubbard U or long-range dispersion forces.", "caveats": ["This zinc-blende CuF rests on an early report, and its existence is doubted."]}, "values": {"volume_Å3_per_atom": 15.14, "density_g_per_cm3": 4.53, "formation_energy_eV_per_atom": -0.983, "band_gap_eV": 0.0, "magnetic_order": "none"}, "structure": {"cell": {"a": 4.948}, "sites": [["Cu", "4a", 0, 0, 0], ["F", "4c", 0.25, 0.25, 0.25]], "relaxed_in": "BLYP", "starting_structure": "a calculated one from the Materials Project", "before_relaxation": {"space_group": "F-43m", "cell": {"a": 4.847}, "sites": [["Cu", "4a", 0, 0, 0], ["F", "4c", 0.25, 0.25, 0.25]]}}, "notes_on_the_results": {"notes": ["Relaxed CuF: space group F-43m, 2 atoms in the primitive cell, 15.14 Å³ per atom, 4.53 g/cm³", "Neighbours: Cu has 4 F at 2.14 Å [CuF₄ tetrahedron]. F has 4 Cu at 2.14 Å. The shortest Cu–Cu distance is 3.50 Å.", "Formation energy: −0.983 eV per atom, from fcc Cu (space group Fm-3m) and F₂ molecules.", "Magnetism: no moments. No lower state came from starting with parallel or opposed spins. The first, coarse run had moments, which died in the relaxation.", "Band gap (BLYP): none, or under 0.05 eV, as the valence and conduction bands touch or nearly do. The density of states at the Fermi level, averaged over about 0.1 eV, is 0.79 per eV per atom."]}, "run_times": {"this_calculation": ["The learned potential PET-MAD, first guess at the structure, which DFT may not use (2 atoms): 13 s on 4 vCPUs (Intel Xeon).", "BLYP single point, 8 runs: from 2 s (2 atoms, 9×9×9 k-mesh, light settings) to 19 s (4 atoms, 432 k-points, spin-polarised, light settings) on 4 vCPUs (Intel Xeon), summing to 64 s.", "BLYP relaxation, 3 runs (2 atoms): from 11 s (19×19×19 k-mesh, 2 steps) to 2.4 min (15×15×15 k-mesh, spin-polarised, 8 steps) on 4 vCPUs, summing to 3.1 min.", "BLYP single point with band energies (2 atoms, 11×11×11 k-mesh, bands at 232 k-points): 6 s on 4 vCPUs (Intel Xeon).", "Together these used 18 vCPU-minutes."]}}